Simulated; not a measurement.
{"formula": "Ba3Sb2O6", "space_group": "P-1", "property": "Mössbauer parameters", "of": {"nucleus": "121Sb"}, "method": {"name": "r²SCAN", "program": "dft", "known_error": "In our tests its isomer shifts missed 16 measured ones by 0.5 mm/s on average, and its quadrupole couplings missed 83 measured ones of various elements, three of them Sb's, by 10% in the median."}, "notes": ["The parameters are for atoms at rest. Velocities are for the γ ray of 37.13 keV. The coupling is eQVzz, for the ground level's tabulated quadrupole moment Q of −543 mb (Stone, IAEA, INDC(NDS)-0833, 2021). A site's number counts its element's sites in the structure's order.", "The isomer shift is against InSb, from the density at the nucleus by a straight line that is fitted to the measured shifts of 16 sites. In our tests that line put InSb itself at +0.47 mm/s, and not at zero. How well it ranks similar crystals hasn't been tested.", "Spin–orbit coupling is left out, which can move the gradients at and beside Sb. In our tests it moved some heavy elements' by next to nothing, and Bi's in Bi₂Se₃ by over half.", "The remaining notes are on the crystal's structure and ground state.", "The gap in r²SCAN is typically 20 to 30% too narrow, by our tests."], "values": {"sites": {"Sb1": {"isomer_shift_mm_per_s": -0.44, "quadrupole_coupling_mm_per_s": 15.0, "Vzz_1e21_V_per_m2": -34.2, "asymmetry": 0.11, "Vzz_axis": "at 59° to its shortest bond (to O)"}, "Sb2": {"isomer_shift_mm_per_s": -0.4, "quadrupole_coupling_mm_per_s": 13.78, "Vzz_1e21_V_per_m2": -31.4, "asymmetry": 0.29, "Vzz_axis": "at 57° to its shortest bond (to O)"}, "Sb3": {"isomer_shift_mm_per_s": 0.66, "quadrupole_coupling_mm_per_s": 13.54, "Vzz_1e21_V_per_m2": -30.9, "asymmetry": 0.12, "Vzz_axis": "at 55° to its shortest bond (to O)"}}, "mean_isomer_shift_mm_per_s": -0.06}, "structure": {"cell": {"a": 6.166, "b": 9.799, "c": 12.159, "alpha": 105.02, "beta": 90.39, "gamma": 107.98}, "sites": [["Ba", "1a", 0, 0, 0], ["Ba", "2i", 0.1498, 0.2753, 0.7886], ["Ba", "2i", 0.2201, 0.3971, 0.2041], ["Ba", "2i", 0.3893, 0.7895, 0.4392], ["Ba", "2i", 0.4866, 0.966, 0.7996], ["Sb", "2i", 0.0453, 0.0986, 0.3777], ["Sb", "2i", 0.2387, 0.4956, 0.583], ["Sb", "2i", 0.3167, 0.6644, 0.9936], ["O", "2i", 0.0102, 0.5654, 0.3223], ["O", "2i", 0.0276, 0.1108, 0.22], ["O", "2i", 0.0664, 0.7487, 0.012], ["O", "2i", 0.2056, 0.9514, 0.3455], ["O", "2i", 0.2663, 0.0384, 0.6386], ["O", "2i", 0.3776, 0.7082, 0.6556], ["O", "2i", 0.3907, 0.68, 0.1516], ["O", "2i", 0.4353, 0.4184, 0.6584], ["O", "2i", 0.4365, 0.1616, 0.0205]], "relaxed_in": "r²SCAN", "starting_structure": "a measured one from the Crystallography Open Database"}, "ground_state": {"method": "r²SCAN", "program": "dft", "energy_above_hull_meV_per_atom": 0, "magnetic_order": "none"}, "notes_on_the_results": {"notes": ["By Löwdin's projections, Sb1's valence shell holds 1.48 s and 2.10 p electrons, of which the p orbital along the axis of Vzz holds 0.96 electrons, and the two across it 0.57 each on average; Sb2's valence shell holds 1.51 s and 2.12 p electrons, of which the p orbital along the axis of Vzz holds 0.94 electrons, and the two across it 0.59 each on average; Sb3's valence shell holds 1.44 s and 2.15 p electrons, of which the p orbital along the axis of Vzz holds 0.96 electrons, and the two across it 0.59 each on average. These counts move charge from anions to cations, so they compare only between sites with like neighbours, and to about 0.03 electron. In our tests such counts followed large changes of a gradient, but not always those of about 10%. In a few test crystals an s electron was worth about −19 mm/s of shift, and a p electron +1."]}, "run_times": {"this_property": ["r²SCAN single point with electric field gradients (33 atoms, 72 k-points): 24 s on 16 vCPUs (AMD EPYC).", "r²SCAN single point (33 atoms, 72 k-points): 34 s on 16 vCPUs (AMD EPYC).", "Together these used 15 vCPU-minutes."]}}